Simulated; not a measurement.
{"material": "amorphous SiO₂/largely crystalline HfO₂ with an oxide layer of 75% Po and 25% Dy", "family": "dipole layers between amorphous silica and largely crystalline hafnia", "design": {"dopant": "Dy", "codopant": "Po", "share": 75}, "added_cations_1e14_per_cm2": {"Dy": 1.81, "Po": 5.44}, "method": "Learned potentials made this structure. NEP89 quenched the two films, and PET-MAD relaxed them, and then, with every mass set to 25 u, melted the middle of the stack at 5000 K, held it at 3200 K for 4.5 ps, cooled it to 1400 K in 9 ps and then to 100 K, and relaxed it. r²SCAN in our DFT code at 500 eV (PAW, Γ point, dipole correction) then relaxed it for up to 12 steps, towards 0.12 eV/Å. Atoms tagged 0 stayed where the potentials put them, and those tagged 2 moved as one body. The undoped stacks' and crystalline oxides' values were calculated beforehand in our DFT code, with the same PAW files. A threshold shift is the vacuum step of a blank, which is the same stack with a layer of HfO₂, less this stack's. The learned potential is poor for open 4f shells, so it melted Y in place of Dy, and only the DFT relaxation tells the two apart. There Dy is trivalent, with its 4f electrons held in the core, so their levels are left out of the gap.", "check_against_measurements": "This method missed its check: for six elements, differences between mean shifts were 0.32 V off, where 0.25 was allowed and predicting no change gives 0.44. That supports a large change's direction, and not its size. The other quantities are unchecked. Measured with Dy alone, in other stacks: about −0.25 V from a 1 nm cap, of which an unknown share reached the interface (Van Elshocht et al., Journal of Vacuum Science and Technology B 27, 209, 2009). No measured shift was compared for Po.", "limits": "There is no silicon channel, gate metal or fixed charge, and the layer was put at the interface by hand. The potentials have no explicit long-range electrostatics. PET-MAD's energies favour large dipoles more than r²SCAN's do, so it probably exaggerates differences between layers. The slab's free faces can set its gap. The melt's height is fixed by an assumed volume for each oxide, which the added thickness mostly repeats.", "note": "This is one small glass. Its step scatters from glass to glass by 0.6 to 1.2 V, depending on the layer, so only the mean of many is a prediction. A state's shares are as our DFT code divides it among the atoms, and another division would give other shares.", "caution": "Some of these results are doubtful; see the notes after them.", "zero_of_the_shifts": "The blank only adds HfO₂ to HfO₂, which should shift nothing, yet its vacuum step lies 0.26 ± 0.05 V from that of the stack with no layer, for an unknown cause. So the zero of these shifts is unsure by about that much, and those from the blank were mostly more negative than the measured ones.", "threshold_shift_of_all_cells_V": {"mean": -0.756, "standard_error": 0.068, "cells": 127, "mean_from_the_stack_with_no_layer": -0.495}, "r2SCAN": {"vacuum_step_hafnia_less_silica_eV": -1.736, "slab_gap_eV": 3.44, "highest_filled_state_shares": {"O": 0.95, "Si": 0.04, "Hf": 0.0, "Po": 0.0, "Dy": 0.01}, "lowest_empty_state_shares": {"O": 0.5, "Si": 0.01, "Hf": 0.09, "Po": 0.41, "Dy": 0.0}, "threshold_shift_V": 0.72, "largest_force_left_eV_per_angstrom": 0.464, "dopants": {"Dy": {"effective_coordination_number": 4.72, "oxygen_bond_angstrom": 2.213, "share_of_its_oxygens_on_Si": 0.36, "share_of_its_oxygens_on_Hf": 0.64}, "Po": {"effective_coordination_number": 4.31, "oxygen_bond_angstrom": 2.13, "share_of_its_oxygens_on_Si": 0.34, "share_of_its_oxygens_on_Hf": 0.72}}, "Si_O_Si_bridges": 40, "oxygens_on_one_Si": 16, "O_O_bonds": 0}, "structure_from_the_learned_potentials": {"cell_angstrom": [10.5, 10.5, 30.0], "elements": "O Si O O O Si Si Si Si O O Si O O O O Si O O O O O O Si O Si O O O O O Si O O O O Si O O Si O O Si O Si Si O O O Si Si Si Si O Si Si O Si O O O Si Si O O O O O O O O O O Hf O O O Hf Hf Hf O O O Hf O O O O Hf Hf Hf Hf O Hf Hf O O O O O Hf Hf O O O Hf Hf Hf O O O O O O O Hf O O O O O O O Hf O O Hf Hf Hf O O Hf O O O O Hf O O O O O O Hf O O O O O Po O O O O O Dy Po O O O O Po Dy Po O Po Po", "tags": "10011101111111000001100011010111011110101011100001010001110100000111000122221112212121111111212211222121222122221112111221121212211122112211221211111111111111111111111", "positions_angstrom": [[1.206, 8.564, 13.189], [4.524, 10.298, 6.106], [1.972, 4.996, 6.652], [4.288, 1.256, 12.175], [7.441, 6.142, 10.168], [9.016, 7.714, 15.658], [3.104, 3.962, 7.223], [9.743, 3.786, 9.964], [4.686, 7.556, 10.938], [0.915, 8.839, 10.505], [8.047, 6.32, 12.773], [0.864, 9.64, 11.975], [0.795, 4.055, 9.504], [6.035, 4.327, 11.43], [4.598, 0.019, 7.744], [3.506, 0.895, 5.443], [0.924, 6.164, 7.118], [7.426, 4.479, 6.5], [9.435, 8.549, 8.816], [8.494, 8.73, 14.523], [5.406, 7.495, 12.424], [1.912, 10.171, 7.048], [0.801, 6.593, 8.687], [9.848, 1.529, 6.451], [9.811, 7.006, 10.864], [8.577, 6.038, 11.323], [3.828, 8.836, 5.882], [9.716, 2.226, 10.401], [4.62, 3.964, 6.555], [7.78, 3.657, 14.021], [2.731, 4.856, 11.25], [0.04, 7.747, 9.642], [3.237, 8.404, 8.401], [7.912, 1.596, 12.236], [3.102, 7.657, 11.316], [0.818, 4.333, 14.744], [3.055, 1.105, 11.149], [7.57, 10.186, 7.7], [8.365, 1.177, 14.803], [2.565, 8.672, 6.926], [9.965, 10.465, 12.079], [9.697, 3.078, 6.857], [7.544, 2.13, 13.731], [1.909, 0.368, 12.002], [5.337, 8.158, 13.935], [2.15, 1.126, 6.326], [9.974, 0.565, 7.764], [9.91, 5.659, 6.734], [6.497, 2.114, 7.087], [2.377, 3.984, 9.942], [7.138, 0.727, 6.516], [9.024, 1.0, 11.24], [8.919, 4.444, 7.205], [8.658, 4.427, 8.824], [4.135, 9.626, 9.029], [6.132, 5.144, 10.061], [5.132, 8.872, 10.076], [4.39, 1.709, 13.73], [6.092, 4.233, 8.702], [3.32, 0.163, 9.896], [2.488, 2.455, 7.222], [8.942, 10.105, 8.582], [6.124, 3.7, 7.158], [1.508, 7.546, 6.444], [8.492, 1.073, 5.671], [4.938, 6.265, 10.033], [8.447, 0.114, 10.023], [2.714, 6.106, 13.865], [3.309, 4.565, 8.688], [6.03, 0.002, 5.57], [0.724, 1.404, 5.594], [2.664, 2.487, 10.429], [3.641, 2.838, 22.739], [5.391, 3.955, 23.02], [0.145, 5.365, 22.538], [5.385, 5.326, 24.489], [8.794, 6.873, 20.533], [5.489, 8.408, 18.996], [7.077, 5.705, 20.334], [7.144, 1.372, 24.13], [7.142, 0.115, 22.548], [0.066, 9.639, 18.915], [1.89, 0.076, 24.502], [1.977, 2.968, 18.952], [7.139, 8.089, 22.731], [5.461, 4.245, 20.929], [2.263, 3.156, 16.906], [8.763, 8.627, 16.98], [2.129, 7.771, 15.06], [3.644, 0.342, 20.464], [1.709, 8.468, 18.865], [2.845, 4.243, 15.358], [3.63, 5.366, 22.538], [5.406, 2.934, 19.331], [8.895, 3.954, 23.023], [8.888, 5.329, 24.49], [5.285, 6.8, 20.372], [6.03, 6.978, 14.848], [8.897, 0.076, 24.5], [5.392, 0.077, 24.503], [5.389, 9.207, 23.03], [0.178, 0.489, 20.414], [3.638, 0.114, 22.546], [1.975, 4.212, 20.806], [0.144, 2.839, 22.741], [3.635, 6.617, 24.124], [1.892, 3.956, 23.027], [8.841, 8.383, 19.085], [0.143, 0.116, 22.542], [0.138, 8.091, 22.734], [5.395, 2.519, 24.55], [1.884, 7.769, 24.553], [0.26, 4.333, 18.652], [7.154, 7.106, 18.722], [5.376, 9.485, 20.843], [3.643, 1.37, 24.13], [8.895, 4.332, 20.755], [8.893, 1.519, 20.637], [1.845, 9.466, 20.81], [1.894, 2.519, 24.557], [5.39, 7.766, 24.552], [2.359, 6.857, 19.844], [5.967, 1.817, 14.089], [7.137, 6.619, 24.119], [2.105, 6.078, 16.339], [7.134, 5.365, 22.534], [3.677, 5.509, 20.437], [8.89, 9.207, 23.026], [0.144, 1.368, 24.13], [2.147, 8.927, 16.77], [6.124, 9.572, 13.966], [7.156, 0.434, 20.45], [7.146, 2.84, 22.736], [8.885, 7.769, 24.551], [4.812, 4.697, 15.756], [0.082, 7.302, 15.379], [1.888, 9.207, 23.027], [3.637, 8.09, 22.74], [0.273, 1.807, 18.801], [2.0, 1.533, 20.569], [1.888, 5.327, 24.5], [8.893, 2.52, 24.557], [6.909, 4.393, 18.771], [0.138, 6.621, 24.124], [3.864, 8.426, 14.497], [8.46, 6.203, 15.9], [3.638, 3.122, 13.924], [9.352, 4.588, 11.296], [3.805, 4.237, 18.918], [6.071, 5.946, 16.756], [3.574, 9.451, 18.916], [6.995, 1.775, 18.822], [4.679, 7.121, 17.593], [0.037, 7.148, 18.533], [5.265, 9.819, 16.983], [6.407, 5.123, 13.372], [3.494, 0.189, 16.79], [5.362, 1.536, 20.799], [3.703, 0.66, 14.774], [3.803, 1.663, 18.752], [8.865, 9.51, 20.87], [0.109, 5.713, 20.245], [8.872, 2.925, 19.004], [1.737, 6.388, 12.124], [7.151, 9.606, 18.93], [7.323, 10.089, 15.566], [0.086, 5.325, 16.317]]}, "structure_after_r2SCAN": {"cell_angstrom": [10.5, 10.5, 30.0], "elements": "O Si O O O Si Si Si Si O O Si O O O O Si O O O O O O Si O Si O O O O O Si O O O O Si O O Si O O Si O Si Si O O O Si Si Si Si O Si Si O Si O O O Si Si O O O O O O O O O O Hf O O O Hf Hf Hf O O O Hf O O O O Hf Hf Hf Hf O Hf Hf O O O O O Hf Hf O O O Hf Hf Hf O O O O O O O Hf O O O O O O O Hf O O Hf Hf Hf O O Hf O O O O Hf O O O O O O Hf O O O O O Po O O O O O Dy Po O O O O Po Dy Po O Po Po", "tags": "10011101111111000001100011010111011110101011100001010001110100000111000122221112212121111111212211222121222122221112111221121212211122112211221211111111111111111111111", "positions_angstrom": [[1.255, 8.71, 13.139], [4.524, 10.298, 6.106], [1.972, 4.996, 6.652], [4.372, 1.441, 11.984], [7.481, 6.178, 10.136], [9.093, 7.888, 15.468], [3.104, 3.962, 7.223], [9.756, 3.818, 9.937], [4.641, 7.554, 10.862], [0.912, 8.92, 10.471], [8.091, 6.41, 12.735], [0.903, 9.747, 11.912], [0.784, 4.14, 9.467], [6.086, 4.412, 11.449], [4.598, 0.019, 7.744], [3.506, 0.895, 5.443], [0.924, 6.164, 7.118], [7.426, 4.479, 6.5], [9.435, 8.549, 8.816], [8.575, 8.826, 14.25], [5.38, 7.548, 12.337], [1.912, 10.171, 7.048], [0.801, 6.593, 8.687], [9.848, 1.529, 6.451], [9.896, 7.003, 10.868], [8.615, 6.069, 11.293], [3.828, 8.836, 5.882], [9.803, 2.248, 10.306], [4.62, 3.964, 6.555], [7.908, 3.858, 13.998], [2.672, 4.858, 11.259], [0.075, 7.777, 9.629], [3.237, 8.404, 8.401], [7.999, 1.801, 12.12], [3.051, 7.611, 11.201], [1.111, 4.847, 14.004], [3.073, 1.172, 11.065], [7.57, 10.186, 7.7], [8.481, 1.326, 14.63], [2.565, 8.672, 6.926], [10.013, 10.58, 12.052], [9.697, 3.078, 6.857], [7.672, 2.346, 13.612], [1.975, 0.452, 11.991], [5.366, 8.436, 13.718], [2.15, 1.126, 6.326], [9.974, 0.565, 7.764], [9.91, 5.659, 6.734], [6.497, 2.114, 7.087], [2.348, 4.025, 9.913], [7.138, 0.727, 6.516], [9.075, 1.077, 11.173], [8.919, 4.444, 7.205], [8.658, 4.427, 8.824], [4.135, 9.626, 9.029], [6.171, 5.172, 10.039], [5.14, 8.885, 10.058], [4.537, 2.006, 13.484], [6.092, 4.233, 8.702], [3.296, 0.159, 9.869], [2.488, 2.455, 7.222], [8.942, 10.105, 8.582], [6.124, 3.7, 7.158], [1.508, 7.546, 6.444], [8.492, 1.073, 5.671], [4.959, 6.265, 9.98], [8.462, 0.138, 10.021], [3.095, 6.421, 13.734], [3.309, 4.565, 8.688], [6.03, 0.002, 5.57], [0.724, 1.404, 5.594], [2.598, 2.511, 10.339], [3.633, 3.458, 22.398], [5.383, 4.574, 22.679], [0.136, 5.985, 22.197], [5.376, 5.945, 24.148], [8.785, 7.466, 20.236], [5.491, 9.008, 18.65], [7.087, 6.302, 20.048], [7.136, 1.992, 23.789], [7.134, 0.735, 22.207], [0.063, 10.264, 18.567], [1.882, 0.695, 24.161], [1.933, 3.573, 18.608], [7.13, 8.709, 22.39], [5.437, 4.829, 20.582], [2.066, 3.759, 16.5], [8.871, 8.978, 16.67], [2.209, 8.088, 14.898], [3.624, 0.94, 20.127], [1.67, 9.029, 18.602], [3.1, 4.678, 14.977], [3.621, 5.985, 22.198], [5.377, 3.501, 18.982], [8.887, 4.573, 22.682], [8.88, 5.948, 24.149], [5.284, 7.39, 20.054], [6.144, 7.412, 14.737], [8.888, 0.696, 24.159], [5.384, 0.696, 24.162], [5.381, 9.826, 22.689], [0.15, 1.095, 20.076], [3.63, 0.734, 22.205], [1.956, 4.814, 20.445], [0.136, 3.458, 22.4], [3.627, 7.236, 23.783], [1.884, 4.576, 22.686], [8.868, 8.938, 18.785], [0.135, 0.736, 22.201], [0.129, 8.71, 22.393], [5.387, 3.138, 24.208], [1.876, 8.389, 24.212], [0.252, 4.971, 18.289], [7.148, 7.682, 18.393], [5.389, 10.092, 20.484], [3.634, 1.989, 23.789], [8.843, 4.928, 20.43], [8.877, 2.133, 20.301], [1.819, 10.085, 20.489], [1.886, 3.138, 24.216], [5.381, 8.386, 24.211], [2.303, 7.428, 19.635], [6.092, 2.017, 13.93], [7.128, 7.239, 23.778], [2.113, 6.36, 16.125], [7.126, 5.984, 22.193], [3.691, 6.099, 20.094], [8.881, 9.826, 22.685], [0.135, 1.987, 23.789], [2.126, 9.322, 16.515], [6.198, 9.814, 13.571], [7.154, 1.022, 20.099], [7.137, 3.459, 22.395], [8.877, 8.388, 24.21], [5.001, 5.062, 15.532], [0.13, 7.411, 15.123], [1.879, 9.826, 22.686], [3.629, 8.709, 22.399], [0.238, 2.426, 18.465], [1.994, 2.144, 20.2], [1.88, 5.946, 24.159], [8.884, 3.139, 24.216], [6.871, 4.989, 18.463], [0.129, 7.24, 23.782], [3.931, 8.814, 14.341], [8.504, 6.435, 15.908], [3.933, 3.503, 13.621], [9.357, 4.6, 11.284], [3.785, 4.818, 18.55], [6.141, 6.42, 16.613], [3.556, 10.0, 18.631], [6.981, 2.372, 18.494], [4.669, 7.607, 17.352], [0.065, 7.755, 18.339], [5.288, 10.274, 16.728], [6.42, 5.282, 13.366], [3.507, 0.594, 16.516], [5.325, 2.13, 20.447], [3.723, 1.095, 14.554], [3.774, 2.223, 18.342], [8.878, 10.132, 20.534], [0.142, 6.302, 19.927], [8.848, 3.558, 18.702], [1.766, 6.363, 12.175], [7.188, 10.186, 18.578], [7.39, 10.223, 15.198], [0.289, 5.373, 15.806]]}, "notes_on_the_results": {"known_limit": "Where our DFT code holds a lanthanide's 4f shell in the core, it uses pslibrary's PAW files with an added f projector. That projector was set by agreement with VASP, so a repeat in VASP isn't wholly independent. "}, "run_times": ["melt and quench of 2 cells with the learned potential PET-MAD, 64 runs (167 atoms): 2,096 to 4,806 s each on 4 vCPUs (AMD EPYC, Intel Xeon).", "r²SCAN relaxation in our DFT code, 128 runs (167 atoms): 538 to 2,374 s each on 16 vCPUs (AMD EPYC, Intel Xeon).", "HSE06 single point in our DFT code, 4 runs (167 atoms): 766 to 1,958 s each on 16 vCPUs (AMD EPYC, Intel Xeon)."]}